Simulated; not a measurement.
{"formula": "Tl3Mn2NpSe6", "space_group": "C2/m", "property": "magnetic ground state among collinear orders", "method": {"name": "r²SCAN+rVV10", "program": "dft", "known_error": "On compounds of Ce, Yb and the actinides in our tests, it told rightly whether a magnet has a net moment or is an antiferromagnet in 29 of 41, and gave moments to 30 of 43 that have no magnetic order."}, "notes": ["The moments are spins alone, and a site's is that within a sphere whose radius is about 0.4 of its atom's shortest bond.", "A label such as Se1 counts that element's sites, in the structure's order.", "The values with spin–orbit coupling rest on a further run, with no atom moved and the spins started along c. All the others leave it out. A small change in an actinide's spin doesn't show that the coupling matters little.", "The polarisation is averaged over about 0.1 eV.", "Moments that are too large can reverse the polarisation's sign, as they do in iron.", "A partly filled 5f shell has several states in r²SCAN, and a calculation can end in one that is up to 0.1 eV per atom above the lowest, with another gap and another ranking of the magnetic orders.", "The moments on neptunium are the spins alone, without the orbital moment, which opposes the spin and is usually as large or larger. The real moments on neptunium, and their order, may be quite different, or they may vanish.", "In our tests, without rVV10, r²SCAN made most magnetic metals' net moments too large, a few by over half. A weak moment can be several times too large, and even a large one may not be real.", "Without a U, r²SCAN+rVV10 can turn an insulating sulfide or selenide with moments into a metal, as r²SCAN did GaV₄S₈ in our tests, though most such metals had no gap in HSE06 either."], "caution": "Some of these results are doubtful; see the notes after them.", "values": {"magnetic_order": "ferromagnetic", "kind_of_order_is_decided_in_this_method": true, "net_moment_μB_per_formula_unit": 12.0, "magnetisation_T": 0.45, "site_moments_μB": {"Mn": 4.22, "Np": 3.15, "Se1": -0.07, "Se2": -0.07}, "spin_polarisation_at_fermi_level_percent": 97, "with_spin_orbit": {"sizes_of_spin_moments_μB": {"Mn": 4.22, "Np": 2.96}, "net_spin_moment_μB_per_formula_unit": 11.87}, "without_it_on_the_same_k_points": {"sizes_of_spin_moments_μB": {"Mn": 4.22, "Np": 3.15}, "net_spin_moment_μB_per_formula_unit": 12.0}, "list_of_orders": [{"order": "parallel spins", "energy_meV_per_magnetic_atom": 0}, {"order": "spins opposed in none of the Mn–Np pairs at 3.91 Å and half of the Mn–Mn pairs at 7.99 Å", "energy_meV_per_magnetic_atom": 8.2}, {"order": "spins opposed in none of the Mn–Np pairs at 3.91 Å and all of the Mn–Mn pairs at 7.99 Å", "energy_meV_per_magnetic_atom": 17.3}, {"order": "spins opposed in all of the Mn–Np pairs at 3.91 Å and all of the Mn–Mn pairs at 7.99 Å", "energy_meV_per_magnetic_atom": 45}, {"order": "Mn opposed to Np (spins opposed in all of the Mn–Np pairs at 3.91 Å and none of the Mn–Mn pairs at 7.99 Å)", "energy_meV_per_magnetic_atom": 50}]}, "structure": {"cell": {"a": 6.827, "b": 11.77, "c": 7.988, "beta": 106.45}, "sites": [["Tl", "2a", 0, 0, 0], ["Tl", "4g", 0, 0.3391, 0], ["Mn", "4h", 0, 0.1674, 0.5], ["Np", "2d", 0, 0.5, 0.5], ["Se", "4i", 0.2145, 0, 0.6933], ["Se", "8j", 0.2394, 0.3253, 0.6982]], "relaxed_in": "r²SCAN+rVV10", "starting_structure": "a calculated one from the Alexandria database"}, "ground_state": {"method": "r²SCAN+rVV10", "program": "dft", "energy_above_hull_meV_per_atom": 13}, "notes_on_the_results": {"notes": ["By their coarse meshes of k-points, the list's energies can be several meV off.", "This is the lowest state found from 15 collinear starts. The list's distances and energies, per Mn or Np atom, are from rougher runs with fewer k-points, on the structure relaxed from parallel spins. With the two compared states relaxed and with the full k-points, the best other state of short period (spins opposed in none of the Mn–Np pairs at 3.91 Å and all of Mn–Mn at 7.99 Å) lies 16.3 meV per Mn or Np atom higher. An order that turns over less often, as with two layers up and two down, or unevenly, as with one spin in four, lies closer to parallel spins, at +8.6 meV per Mn or Np atom with the full k-points, but isn't counted as the best other state. The list leaves out further states, from +50 up.", "The minority spin has a gap of 1.13 eV, with the Fermi level within 0.05 eV of its lower edge. r²SCAN puts the filled 5f levels of neptunium too high and the empty ones too low, which can close a gap, and then makes its magnetic order and spin polarisation unreliable."]}}